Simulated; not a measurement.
{"formula": "K4Y3NpS8", "space_group": "R-3m", "property": "refractive index and optical absorption", "method": {"name": "r²SCAN+rVV10 by independent particles, moved to HSE06's gap, without excitons, local fields, phonons or spin–orbit coupling", "program": "dft", "known_error": "We have no test on magnets, and in our tests on 54 other crystals with direct gaps over 1.2 eV, it missed the refractive index measured below the gap by 3% on average."}, "notes": ["Spin–orbit coupling, which is left out, splits a partly filled f shell, and may change the gap and this spectrum markedly.", "The onsets share the error of HSE06's gap. We have no test on such magnets, and in our tests on four magnetic dioxides of actinides HSE06 missed the measured gap by 0.3 eV on average.", "The remaining notes are on the crystal's structure and ground state.", "A partly filled 5f shell has several states in r²SCAN, and a calculation can end in one that is up to 0.1 eV per atom above the lowest, with another gap and another ranking of the magnetic orders.", "The ground state's moments on neptunium are the spins alone, without the orbital moments that spin–orbit coupling brings. The real moments on neptunium, and their order, may be quite different, or they may vanish.", "r²SCAN puts the filled 5f levels of neptunium too high and the empty ones too low, so the real gap may be much wider than r²SCAN's.", "With spin–orbit coupling a gap in r²SCAN+rVV10 is usually too narrow, so it needn't be nearer the real one than the gap without.", "r²SCAN+rVV10 can choose the wrong magnetic order, or give one to a crystal that really has none."], "caution": "Some of these results are doubtful; see the notes after them.", "values": {"refractive_index_at_long_wavelengths": 2.19, "electronic_permittivity": 4.8, "refractive_index_at_589_nm": 2.43, "refractive_index_at_589_nm_by_polarisation": {"across c": 2.57, "along c": 2.14}, "birefringence_at_long_wavelengths": 0.191, "birefringence_at_589_nm": 0.426, "abbe_number": null, "onset_of_direct_absorption_at_1_per_μm_eV": 1.91, "onset_above_band_gap_eV": 0.04, "onset_of_direct_absorption_at_10_per_μm_eV": 3.24, "direct_absorption_at_589_nm_per_μm": 3.1, "efficiency_of_an_ideal_solar_cell_0.5_μm_thick_by_direct_absorption_percent": 23.6}, "structure": {"cell": {"a": 8.116, "c": 21.784}, "sites": [["K", "3a", 0, 0, 0], ["K", "9e", 0.5, 0, 0], ["Y", "9d", 0.5, 0, 0.5], ["Np", "3b", 0, 0, 0.5], ["S", "6c", 0, 0, 0.2347], ["S", "18h", 0.1638, 0.8362, 0.0982]], "relaxed_in": "r²SCAN+rVV10", "starting_structure": "a calculated one from the Alexandria database"}, "ground_state": {"method": "r²SCAN+rVV10", "program": "dft", "energy_above_hull_meV_per_atom": 2, "magnetic_order": "ferromagnetic", "kind_of_order_is_decided_in_this_method": false}, "notes_on_the_results": {"notes": ["Every transition is moved up by 0.94 eV, which makes the least direct gap 1.87 eV, as in HSE06. That is also its band gap. The calculated cell is nearly 4 copies of a smaller one, whose bands it folds together, so the least direct gap here may be an indirect gap of that smaller cell.", "The transition across r²SCAN+rVV10's least direct gap, at Γ in this cell's folded zone, is weak: its Kane energy 2|p|²/m is 0.34 eV, as a mean over polarisations (0.51 across c and 0.00 along c). Several states lie at each end, and the Kane energy is summed over those at one end. The first transition at that point whose mean Kane energy is 1 eV or more lies 1.32 eV higher.", "Some polarisation reaches 1 per μm at 1.90 eV, and at 2.87 eV all of them do, a spread of 0.98 eV. By axis, it is first reached at 1.90 eV across c and 2.87 eV along c.", "Up to 9 eV, the mean ε₂, smoothed by 0.1 eV, has peaks of 1.3 at 2.5 eV, 1.0 at 3.3 eV, 5.5 at 5.2 eV and 6.9 at 8.6 eV.", "Light of 589 nm lies above the direct gap, so the index there is the real part of a complex one, which we haven't tested and which can change fast with the wavelength. The mean index doesn't rise from 656 nm to 486, where it is 2.41 and 2.28, so it has no Abbe number.", "Sunlight (AM1.5G) offers 17.7 mA/cm² above the band gap of 1.87 eV, of which a film 500 nm thick on a mirror, with no reflection at its front, absorbs 16.4. With only the radiative loss of a perfect absorber with that gap, a film's efficiency would be 23.6%. That is as uncertain as the absorption near the edge.", "The shift exceeds the gap that it corrects, so the strength of the absorption near the edge is uncertain. Where that absorption is strong, the index is uncertain too, even at long wavelengths. In a magnet one shift for all transitions is crude, and those within an ion's own shell, which colour many such crystals, are missing. With Np, spin–orbit coupling could lower the edge by anything from almost nothing to about 1.2 eV, and no value from this spectrum is corrected for that. If p, d or f levels of Np form a band edge, spin–orbit coupling mixes them, which can brighten a weak or forbidden transition, though not one that parity forbids, and can shrink the spread between polarisations. r²SCAN+rVV10 misplaces the f levels of Np, so the transitions from or to them are unreliable.", "The remaining notes are on the crystal's structure and ground state.", "The magnetic order is undecided, since the lowest states are too close to rank with confidence.", "The gap depends on the order: in r²SCAN+rVV10 and on the same k-points, another state, with opposed spins and no net moment, has a gap that is 0.09 eV wider."]}, "run_times": {"this_property": ["HSE06 single point with band energies, 2 runs (16 atoms, 16 k-points, bands at 2 k-points, spin-polarised): 2.4 to 2.5 min each on 16 vCPUs (Intel Xeon).", "PBEsol+U single point, 3 runs (16 atoms, 9 k-points, spin-polarised): 14 to 79 s each on 4 vCPUs (Intel Xeon), summing to 2.0 min.", "PBEsol+U search for the lowest filling of the orbitals (16 atoms, 9 k-points, spin-polarised, light settings): 15 s on 4 vCPUs (Intel Xeon).", "r²SCAN+rVV10 single point with independent-particle optics, 2 runs (16 atoms, 256 k-points, spin-polarised): 1.9 min (1 k-point for the optics, 52 empty bands) and 28 min (102 empty bands, k·p interpolation between the k-points) on 16 vCPUs (Intel Xeon).", "Together these used 9.4 vCPU-hours."]}}